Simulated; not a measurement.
{"formula": "HfZrFeCu", "space_group": "F-43m", "property": "plasma frequency and Fermi velocity", "method": {"name": "r²SCAN", "program": "The DFT code and BoltzTraP2 26.3.1", "known_error": "In our tests on 28 metals, its plasma frequencies missed the measured ones by 13% in the median and were mostly too high, most of all in the magnets Fe and FeSn, at 1.7 and 2.6 times the measured."}, "notes": ["BoltzTraP2 interpolated the bands from 120 irreducible k-points. The sums over the Fermi surface are at 300 K, without spin–orbit coupling. The plasma frequency is Drude's, unscreened. All electrons are taken to have one mean free path λ, which isn't calculated. Correlations that make electrons heavier are left out.", "These are the figures of the magnetic order that is given, and can change much with that order.", "The remaining notes are on the crystal's structure and ground state.", "r²SCAN puts the magnetic metals Cr, Fe and Co too low in energy beside many of their compounds, so one that has been made can seem unstable, most of all where that element is among its competing phases.", "r²SCAN can give a metal moments that are too large, or that the real one lacks, and can choose the wrong order."], "values": {"plasma_frequency_eV": 4.2, "rms_fermi_velocity_1e5_m_per_s": 3.99, "resistivity_times_mean_free_path_1e-16_ohm_m2": 12.0, "spin_polarisation_of_current_percent": 35}, "structure": {"cell": {"a": 6.426}, "sites": [["Hf", "4a", 0, 0, 0], ["Zr", "4b", 0.5, 0.5, 0.5], ["Fe", "4c", 0.25, 0.25, 0.25], ["Cu", "4d", 0.75, 0.75, 0.75]], "relaxed_in": "r²SCAN", "starting_structure": "a calculated one from the Alexandria database"}, "ground_state": {"method": "r²SCAN", "program": "dft", "energy_above_hull_meV_per_atom": 97, "magnetic_order": "ferrimagnetic"}, "notes_on_the_results": {"notes": ["The mean plasma frequency is 3.46 eV for the majority spin and 2.39 eV for the minority spin, which add in squares. In these sums the two spins have 0.36 and 0.35 states per eV and atom, with root-mean-square velocities of 4.62 and 3.22 × 10⁵ m/s. With one relaxation time, the current's spin polarisation is 35%, in favour of the majority spin."]}, "run_times": {"this_property": ["r²SCAN single point with band energies, 2 runs (4 atoms, 15×15×15 k-mesh, spin-polarised): 29 s (bands at 47 k-points) and 40 s (bands at 120 k-points) on 4 vCPUs (AMD EPYC).", "r²SCAN single point with band energies (4 atoms, 15×15×15 k-mesh, bands at 320 k-points, spin-polarised): 25 s on 16 vCPUs (AMD EPYC).", "BoltzTraP2, band interpolation and Boltzmann transport, 2 runs (4 atoms, 7 bands): 8 s (47 irreducible k-points) and 15 s (120 irreducible k-points) on 4 vCPUs (Intel Xeon).", "Together these used 13 vCPU-minutes."]}}